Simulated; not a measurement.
{"formula": "K2HfGe2O7", "space_group": "C2/c", "property": "electric field gradients and quadrupole couplings", "method": {"name": "r²SCAN", "program": "dft", "known_error": "In our tests on 74 crystals, 83 quadrupole couplings of various elements lay typically 10% from the measured ones, and within 25% four times in five, though small ones can be far off."}, "notes": ["The gradients are for atoms at rest. Vzz is the tensor's principal value of largest size. A coupling is the size of eQVzz/h, for the isotope's tabulated quadrupole moment Q (Stone, IAEA, INDC(NDS)-0833, 2021). A site's number counts its element's sites in the structure's order.", "Spin–orbit coupling is left out, which can move the gradients at and beside Hf. In our tests it moved some heavy elements' by next to nothing, and Bi's in Bi₂Se₃ by over half.", "The remaining notes are on the crystal's structure and ground state.", "The gap in r²SCAN is typically 20 to 30% too narrow, by our tests."], "caution": "Some of these results are doubtful; see the notes after them.", "structure": {"cell": {"a": 9.946, "b": 5.542, "c": 12.942, "beta": 105.25}, "sites": [["K", "8f", 0.1506, 0.2083, 0.68], ["Hf", "4c", 0.25, 0.25, 0], ["Ge", "8f", 0.0363, 0.2812, 0.3787], ["O", "4e", 0, 0.1408, 0.25], ["O", "8f", 0.1221, 0.4471, 0.8725], ["O", "8f", 0.1277, 0.3404, 0.1019], ["O", "8f", 0.1322, 0.0588, 0.459]], "relaxed_in": "r²SCAN", "starting_structure": "a guess, made by putting other elements into another crystal's structure, and relaxing or resizing it with learned potentials"}, "values": {"sites": {"K": {"Vzz_1e21_V_per_m2": 1.7, "asymmetry": 0.2, "Vzz_axis": "at 85° to its shortest bond (to O)", "isotope": "39K", "quadrupole_coupling_size_MHz": 2.48, "highest_NQR_line_MHz": 1.25}, "Hf": {"Vzz_1e21_V_per_m2": 7.81, "asymmetry": 0.98, "isotope": "177Hf", "quadrupole_coupling_size_MHz": 636, "highest_NQR_line_MHz": 122}, "Ge": {"Vzz_1e21_V_per_m2": 6.91, "asymmetry": 0.32, "isotope": "73Ge", "quadrupole_coupling_size_MHz": 32.8, "highest_NQR_line_MHz": 5.41}, "O1": {"Vzz_1e21_V_per_m2": 9.89, "asymmetry": 0.53, "isotope": "17O", "quadrupole_coupling_size_MHz": 6.12, "highest_NQR_line_MHz": 1.75}, "O2": {"Vzz_1e21_V_per_m2": 9.27, "asymmetry": 0.19, "isotope": "17O", "quadrupole_coupling_size_MHz": 5.74, "highest_NQR_line_MHz": 1.71}, "O3": {"Vzz_1e21_V_per_m2": 9.09, "asymmetry": 0.14, "isotope": "17O", "quadrupole_coupling_size_MHz": 5.63, "highest_NQR_line_MHz": 1.68}, "O4": {"Vzz_1e21_V_per_m2": 9.76, "asymmetry": 0.06, "isotope": "17O", "quadrupole_coupling_size_MHz": 6.04, "highest_NQR_line_MHz": 1.81}}}, "ground_state": {"method": "r²SCAN", "program": "dft", "energy_above_hull_meV_per_atom": 0, "magnetic_order": "none"}, "notes_on_the_results": {"notes": ["Where the asymmetry is near 1, Vzz's sign and axis say little."]}, "run_times": {"this_property": ["r²SCAN single point with electric field gradients (24 atoms, 120 k-points): 11 s on 16 vCPUs (Intel Xeon)."]}}